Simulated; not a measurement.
{"formula": "TlPd2F5", "space_group": "Imma", "property": "band gap", "method": {"name": "HSE06, without phonons or spin–orbit coupling", "program": "dft", "known_error": "In our one test on a magnet of a 4d or 5d metal HSE06's gap was about 2 eV wider than the measured one, and in 44 magnetic insulators of 3d metals it missed by 0.7 eV on average."}, "notes": ["Spin–orbit coupling, which is left out, may change this gap.", "The remaining notes are on the crystal's structure and ground state.", "r²SCAN can choose the wrong magnetic order, or give one to a crystal that really has none."], "values": {"band_gap_eV": 2.35, "gap_type": "direct", "valence_top_at": "Γ", "conduction_bottom_at": "Γ", "least_direct_gap_eV": 2.35, "band_gap_with_spin_orbit_eV": null}, "structure": {"cell": {"a": 6.254, "b": 7.756, "c": 10.651}, "sites": [["Tl", "4e", 0, 0.25, 0.6026], ["Pd", "4a", 0, 0, 0], ["Pd", "4c", 0.25, 0.25, 0.25], ["F", "4e", 0, 0.25, 0.9114], ["F", "16j", 0.2323, 0.0708, 0.3809]], "relaxed_in": "r²SCAN", "starting_structure": "a calculated one, made by putting other elements into a structure from the Materials Project or the Crystallography Open Database and relaxing it with the learned potential PET-OMat"}, "ground_state": {"method": "r²SCAN", "program": "dft", "energy_above_hull_meV_per_atom": 11, "band_gap_eV": 0.69, "band_gap_with_spin_orbit_eV": 0.66, "magnetic_order": "antiferromagnetic"}, "notes_on_the_results": {"notes": ["HSE06 with spin–orbit coupling isn't set up here for magnets. The change that the coupling makes in r²SCAN would leave a gap of 2.32 eV, but what it does to this partly filled shell there needn't hold in HSE06."]}, "run_times": {"this_property": ["HSE06 single point with band energies (16 atoms, 36 k-points, bands at 3 k-points, spin-polarised): 37 s on 16 vCPUs (AMD EPYC)."]}}